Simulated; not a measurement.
{"film": "organosilicate glass (SiCOH) with two methyl groups to three Si", "guest": "Fe", "charge": "+1", "method": "Plane-wave PAW DFT in our DFT code, at Γ, in fixed periodic cells with one added atom of the guest. Many starts were proposed by a learned potential, and r²SCAN found every structure here, with a cutoff of 330 eV, coarse grids and a held total spin. Energies are single points at those structures, with a free spin and the program's search for lower electronic states, in r²SCAN, r²SCAN+rVV10 and PBEsol at 570 eV, and in HSE06 and DD-PBE0 at 510 eV. (The cutoffs are smooth, and the program's warnings quote their upper ends, 10% higher.) Another method may prefer another site, spin or path than r²SCAN's. DD-PBE0 is PBE0 with 1/ε∞ of exact exchange, here 0.48. A full shell with a wide gap was tested for a magnetic state only in r²SCAN. There is no spin–orbit coupling, and no thermal or zero-point term. A cell's highest filled and lowest empty Kohn–Sham levels are given where they lie at the guest, shifted for its images, which can put them outside the gap.", "cells": "The film is modelled by 5 periodic cells, with no surface, which were chosen from 12 for a low energy and a wide gap. Each was built from chosen groups, with no dangling bond, by Wooten, Winer and Weaire's bond switching on our own rough springs, at a chosen 1.45 g/cm³, so its chemistry is assumed, and a deposited film has more defects. The learned potential PET-MAD-S 1.6 then relaxed each, with or without a brief anneal, and kept whichever of 50 or more local disturbances lowered it, and r²SCAN+rVV10 relaxed it to zero stress. This record uses 4 of them.", "check_against_measurements": "This film and charge haven't been checked. In the method's main check, which it missed, singly charged ions' barriers in SiO₂ and As₂Se₃ were about a quarter too low. Six looser comparisons were from 56% too low to 31% too high, and four disputed or doubtful measurements were missed by factors of 2 to 9.", "known_errors": "Cells' barriers scatter by a median 21% of their mean. A missed chain leaves a barrier too high, and a missed site too low. Searched twice as hard from another seed, 11 barriers under 2.8 eV moved by a mean of 7% (37% at worst). Higher ones are usually too high: 11 moved by a mean of 12% (39% at worst), mostly downwards. The RPA, at r²SCAN's structures, differed from 113 full shells' barriers by a mean of 4%, and VASP's r²SCAN from 14 barriers by 1%. In cells four times as large, 9 barriers at charge +1 moved by a mean of 1.4%, and 3 other saddles weren't found again. Real films have rarer and deeper traps, and other defects, than a few small cells do.", "film_alone": {"atoms_in_a_cell": {"Si": 27, "C": 18, "O": 45, "H": 54}, "density_g_per_cm3": 1.6, "r²SCAN_permittivity_at_Γ_as_a_median_of_three_cells": {"static": 3.08, "optical": 2.09}, "gap_at_Γ_eV": {"r²SCAN": 6.3, "r²SCAN+rVV10": 6.16, "PBEsol": 5.66, "HSE06": 7.13, "DD-PBE0": 9.95}}, "definitions": "A cell's barrier is the highest top on the lowest chain of hops found that takes the guest from its lowest site to a site at least 10 Å away, and counts from the lowest site. The search, in r²SCAN, pulled the guest from the low sites in many directions, ran elastic bands between some of them, converged the saddles that mattered, and relaxed to both sides of each. The other methods were run only at the first site and r²SCAN's one or two highest tops, so they can miss their own highest. It's that atom's own barrier, with no field and no other defect. The charge is the whole cell's, and the barrier has no correction for its images. The film's strain energy is that of its atoms as they stand, with the guest taken away, over the untouched film. Its lasting change compares the last site with the first, each emptied and relaxed. Two of the film's atoms count as bonded up to 0.33 Å over their covalent radii's sum, unless both are Si, Ge, B or P and they share two or more N, O or C neighbours. A bond is listed as broken or made only if their distance also changes by over 0.5 Å, and a metal's contacts with metals, Si or Ge aren't listed.", "this_charge's_mean_energy_over_the_stablest_at_mid-gap_eV": {"r²SCAN": 0.0, "HSE06": 0.0}, "mean_barrier_eV": {"r²SCAN": 0.8, "r²SCAN+rVV10": 0.84, "PBEsol": 0.65, "HSE06": 0.77, "DD-PBE0": 0.86}, "methods_spread_percent_of_r²SCAN's": 26, "methods_agree_on_the_cells'_order": false, "rates": {"about": "log₁₀ of the rate a second of such a move, from each method's mean barrier, with an assumed prefactor of 10¹³ a second, no field, and the film and the charge unchanged. An error of 0.2 eV is 1.5 powers of ten at 400 °C.", "100 °C": {"r²SCAN": 2.2, "r²SCAN+rVV10": 1.7, "PBEsol": 4.2, "HSE06": 2.6, "DD-PBE0": 1.4, "r²SCAN's_slowest_and_fastest_cells": [0.6, 3.4]}, "400 °C": {"r²SCAN": 7.0, "r²SCAN+rVV10": 6.7, "PBEsol": 8.1, "HSE06": 7.2, "DD-PBE0": 6.6, "r²SCAN's_slowest_and_fastest_cells": [6.1, 7.7]}}, "by_cell": {"cell 1": {"search": "291 pulls and 12 bands met 141 sites and 32 converged saddles, in 12,157 force calls, of which the last 3,986 gained little or nothing.", "barrier_eV": {"r²SCAN": 0.76, "r²SCAN+rVV10": 0.77, "PBEsol": 0.71, "HSE06": 0.77, "DD-PBE0": 0.8}, "r²SCAN": {"lowest_site": {"film's_bonds_changed": "none", "neighbours_Å": "O 2.08, O 2.08, O 2.19, O 2.21", "guest's_Bader_charge_e": 0.84, "cell's_moment_μB": 3.0, "guest's_Hirshfeld_moment_μB": 2.88, "highest_filled_level": {"over_the_film's_valence_edge_eV": 3.25, "share_on_the_guest": 0.89}, "film's_strain_energy_eV": 0.64, "atoms_within_3.6_Å_of_the_guest_xyz": "O -1.44 0.27 1.48; O -0.01 0.81 -1.92; O 0.92 -0.30 1.96; O 0.66 -1.54 -1.45; Si -0.43 0.17 2.77; Si 0.49 -0.55 -2.75; H 1.33 2.54 0.92; H -2.88 -0.79 -0.67; O 1.52 -2.58 0.82; Si 2.13 -1.42 1.79; Si -2.97 0.83 1.13; Si 1.43 -2.87 -0.78; Si -0.28 2.36 -2.39; C -3.38 0.17 -0.54; H -3.05 0.84 -1.33; O 3.33 -0.66 1.02"}, "highest_top": {"distance_from_the_lowest_site_Å": 3.8, "film's_bonds_changed_since_then": "none", "neighbours_Å": "O 2.07, O 2.10, O 2.16, O 2.43", "guest's_Bader_charge_e": 0.84, "cell's_moment_μB": 3.0, "guest's_Hirshfeld_moment_μB": 2.84, "highest_filled_level": {"over_the_film's_valence_edge_eV": 3.01, "share_on_the_guest": 0.87}, "film's_strain_energy_eV": 0.56, "atoms_within_3.6_Å_of_the_guest_xyz": "O -1.22 0.50 1.59; O -1.25 -0.64 -1.55; O 1.71 0.98 -0.87; O 1.20 1.41 1.58; H 1.70 -1.59 0.90; Si 2.39 0.78 0.64; Si -0.12 1.31 2.54; C 2.64 -1.01 0.93; Si -2.78 0.16 1.17; O 1.13 -0.79 -2.70; Si -0.32 -1.52 -2.61; O -3.01 0.80 -0.31; Si -2.60 0.30 -1.79; Si 1.98 0.56 -2.44; H 0.17 3.21 -0.08; O -2.96 -1.42 1.08; H 3.28 -1.43 0.15"}, "hops": [{"top_eV": 0.53, "neighbours_at_the_top_Å": "O 2.02, O 2.13, O 2.15", "next_site_eV": 0.33, "neighbours_there_Å": "H 1.79, O 2.17, O 2.22, O 2.23", "guest_moves_Å": 2.7, "film's_largest_move_Å": 0.5}, {"top_eV": 0.76, "neighbours_at_the_top_Å": "O 2.07, O 2.10, O 2.16, O 2.43", "next_site_eV": 0.34, "neighbours_there_Å": "H 1.74, O 2.08, O 2.19, O 2.21", "guest_moves_Å": 4.4, "film's_largest_move_Å": 0.9, "lesser_sites_passed": 4}, {"top_eV": 0.58, "top_is": "the highest point of a pull or a band, as no saddle converged", "neighbours_at_the_top_Å": "O 2.03, O 2.11, O 2.32", "next_site_eV": 0.37, "neighbours_there_Å": "O 2.05, O 2.12, O 2.22", "guest_moves_Å": 2.1, "film's_largest_move_Å": 0.9, "lesser_sites_passed": 1}, {"top_eV": 0.51, "top_is": "the highest point of a pull or a band, as no saddle converged", "neighbours_at_the_top_Å": "O 2.03, O 2.05, H 2.15", "next_site_eV": 0.3, "neighbours_there_Å": "O 1.94, O 1.94", "guest_moves_Å": 0.6, "film's_largest_move_Å": 0.5}, {"top_eV": 0.58, "top_is": "the highest point of a pull or a band, as no saddle converged", "neighbours_at_the_top_Å": "O 1.91, O 2.17", "next_site_eV": 0.36, "neighbours_there_Å": "H 2.01, O 2.10, O 2.12, O 2.31", "guest_moves_Å": 0.5, "film's_largest_move_Å": 1.0}, {"top_eV": 0.75, "neighbours_at_the_top_Å": "H 1.91, O 2.01, O 2.15, H 2.17", "next_site_eV": 0.57, "neighbours_there_Å": "H 1.80, O 2.04, O 2.12, H 2.15", "guest_moves_Å": 3.7, "film's_largest_move_Å": 1.9, "lesser_sites_passed": 2}], "film's_bonds_changed_at_the_end": "none", "lasting_change_in_the_film_eV": 0.0}}, "cell 2": {"search": "186 pulls and 10 bands met 97 sites and 18 converged saddles, in 7,586 force calls, of which the last 4,074 gained little or nothing.", "barrier_eV": {"r²SCAN": 0.71, "r²SCAN+rVV10": 0.76, "PBEsol": 0.63, "HSE06": 0.67, "DD-PBE0": 0.82}, "r²SCAN": {"lowest_site": {"film's_bonds_changed": "none", "neighbours_Å": "O 2.18, O 2.21, O 2.25, O 2.29, O 2.45", "guest's_Bader_charge_e": 0.87, "cell's_moment_μB": 3.0, "guest's_Hirshfeld_moment_μB": 2.85, "highest_filled_level": {"over_the_film's_valence_edge_eV": 3.68, "share_on_the_guest": 0.88}, "film's_strain_energy_eV": 0.54, "atoms_within_3.6_Å_of_the_guest_xyz": "O 1.44 0.96 -1.33; O -1.89 1.09 -0.32; O -0.76 -0.82 1.95; O 0.89 -2.05 0.46; O -0.33 -0.46 -2.39; O -0.31 2.16 1.43; Si 0.62 -1.71 2.05; Si -1.90 1.96 1.09; Si 1.03 0.30 -2.78; O 2.95 0.82 0.80; O 1.81 -0.75 2.58; Si -1.43 -1.67 -2.38; O -0.82 -2.83 -1.40; Si 2.83 1.55 -0.65; Si 0.63 -3.16 -0.74; Si -3.19 0.41 -1.08; O -2.76 -1.01 -1.72; Si -2.10 -0.41 2.84; O -2.59 1.01 2.22"}, "highest_top": {"distance_from_the_lowest_site_Å": 9.9, "film's_bonds_changed_since_then": "none", "neighbours_Å": "H 1.82, H 1.91, O 2.03", "guest's_Bader_charge_e": 0.85, "cell's_moment_μB": 3.0, "guest's_Hirshfeld_moment_μB": 2.87, "highest_filled_level": {"over_the_film's_valence_edge_eV": 2.06, "share_on_the_guest": 0.86}, "lowest_empty_level": {"over_the_film's_valence_edge_eV": 3.88, "share_on_the_guest": 0.73}, "film's_strain_energy_eV": 0.58, "atoms_within_3.6_Å_of_the_guest_xyz": "H -1.17 -1.28 -0.57; H -1.69 -0.14 0.88; O 2.03 0.17 0.06; C -1.70 -1.18 0.42; H -0.77 1.95 -1.38; H -0.73 0.45 -2.37; C -0.34 1.47 -2.27; H 0.75 1.46 -2.19; Si 2.58 -1.21 -0.77; H -2.74 -1.25 0.09; H 1.04 -0.97 -2.72; O 1.91 -2.45 0.04; O 0.24 -2.41 2.08; O 1.66 1.38 2.36; Si 2.80 1.06 1.27; Si -1.33 -2.53 1.68; H -0.47 -2.64 -2.07; C 2.08 -1.20 -2.53"}, "hops": [{"top_eV": 0.57, "neighbours_at_the_top_Å": "O 2.08, O 2.08", "next_site_eV": 0.48, "neighbours_there_Å": "H 1.89, H 1.97, O 2.13, H 2.16, O 2.22", "guest_moves_Å": 5.4, "film's_largest_move_Å": 1.8, "lesser_sites_passed": 4}, {"top_eV": 0.6, "neighbours_at_the_top_Å": "H 1.81, H 1.96, O 2.07, O 2.31", "next_site_eV": 0.11, "neighbours_there_Å": "O 2.02, O 2.13, O 2.20", "guest_moves_Å": 2.6, "film's_largest_move_Å": 1.0, "lesser_sites_passed": 2}, {"top_eV": 0.53, "neighbours_at_the_top_Å": "H 1.83, O 2.05, O 2.15", "next_site_eV": 0.4, "neighbours_there_Å": "H 1.80, O 2.12, O 2.19, O 2.22", "guest_moves_Å": 1.7, "film's_largest_move_Å": 0.8}, {"top_eV": 0.71, "neighbours_at_the_top_Å": "H 1.82, H 1.91, O 2.03", "next_site_eV": 0.61, "neighbours_there_Å": "H 1.95, H 2.10, H 2.11, O 2.11, H 2.11, H 2.17", "guest_moves_Å": 2.3, "film's_largest_move_Å": 1.1}], "film's_bonds_changed_at_the_end": "none", "lasting_change_in_the_film_eV": 0.0}}, "cell 3": {"search": "218 pulls and 9 bands met 143 sites and 37 converged saddles, in 12,371 force calls, of which the last 4,169 gained little or nothing.", "barrier_eV": {"r²SCAN": 0.81, "r²SCAN+rVV10": 0.84, "PBEsol": 0.67, "HSE06": 0.75, "DD-PBE0": 0.81}, "r²SCAN": {"lowest_site": {"film's_bonds_changed": "none", "neighbours_Å": "O 1.94, O 1.94", "guest's_Bader_charge_e": 0.82, "cell's_moment_μB": 3.0, "guest's_Hirshfeld_moment_μB": 2.95, "highest_filled_level": {"over_the_film's_valence_edge_eV": 2.04, "share_on_the_guest": 0.79}, "lowest_empty_level": {"over_the_film's_valence_edge_eV": 4.17, "share_on_the_guest": 0.88}, "film's_strain_energy_eV": 0.68, "atoms_within_3.6_Å_of_the_guest_xyz": "O -0.81 -0.68 1.63; O 0.65 0.49 -1.76; H 1.05 2.18 1.28; Si -2.13 -1.65 1.16; O -1.54 1.82 -1.85; Si -0.02 1.93 -2.39; O -1.66 -2.59 -0.05; H 1.37 -2.54 -1.13; H 2.66 -1.53 -0.43; Si 1.77 -0.53 -2.50; C 2.22 -1.90 -1.36; Si -0.62 -0.02 3.19; O -3.31 -0.65 0.77; O 0.93 0.15 3.47"}, "highest_top": {"distance_from_the_lowest_site_Å": 6.2, "film's_bonds_changed_since_then": "none", "neighbours_Å": "H 1.87, H 1.90, O 2.00", "guest's_Bader_charge_e": 0.83, "cell's_moment_μB": 3.0, "guest's_Hirshfeld_moment_μB": 2.89, "highest_filled_level": {"over_the_film's_valence_edge_eV": 1.53, "share_on_the_guest": 0.81}, "lowest_empty_level": {"over_the_film's_valence_edge_eV": 3.58, "share_on_the_guest": 0.81}, "film's_strain_energy_eV": 0.72, "atoms_within_3.6_Å_of_the_guest_xyz": "H -0.19 0.23 -1.84; H 0.70 -1.31 -1.18; O -0.12 0.72 1.86; C -0.14 -0.91 -1.83; O -2.30 -1.66 -0.13; Si -1.76 0.56 2.20; O -2.44 1.25 0.93; H 0.27 -1.09 -2.83; Si -1.79 -1.82 -1.66; Si 1.30 0.49 2.74; O 1.67 -1.05 2.39; O -2.03 -1.02 2.33; H 2.81 1.47 1.08; H -0.10 -3.21 1.27; Si -2.35 -2.31 1.37"}, "hops": [{"top_eV": 0.55, "neighbours_at_the_top_Å": "H 1.98, O 2.09, O 2.27, Si 2.54, O 2.58", "next_site_eV": 0.4, "neighbours_there_Å": "H 2.12, O 2.14, O 2.15, O 2.18", "guest_moves_Å": 2.8, "film's_largest_move_Å": 1.1, "lesser_sites_passed": 2}, {"top_eV": 0.71, "neighbours_at_the_top_Å": "H 1.78, H 1.84, O 2.11, O 2.20", "next_site_eV": 0.29, "neighbours_there_Å": "H 1.89, O 2.12, H 2.16, O 2.16", "guest_moves_Å": 3.1, "film's_largest_move_Å": 0.8, "lesser_sites_passed": 4}, {"top_eV": 0.8, "neighbours_at_the_top_Å": "H 1.91, H 2.00, O 2.15, O 2.17", "next_site_eV": 0.65, "neighbours_there_Å": "H 1.76, O 2.15, O 2.18", "guest_moves_Å": 2.1, "film's_largest_move_Å": 0.7}, {"top_eV": 0.81, "neighbours_at_the_top_Å": "H 1.87, H 1.90, O 2.00", "next_site_eV": 0.6, "neighbours_there_Å": "H 1.86, H 1.90, O 2.12, O 2.28, O 2.40", "guest_moves_Å": 1.7, "film's_largest_move_Å": 1.0}, {"top_eV": 0.7, "top_is": "the highest point of a pull or a band, as no saddle converged", "neighbours_at_the_top_Å": "H 1.87, H 1.90, O 2.04, O 2.34", "next_site_eV": 0.37, "neighbours_there_Å": "H 1.90, O 2.04, H 2.11, O 2.25, O 2.42", "guest_moves_Å": 2.1, "film's_largest_move_Å": 0.7}, {"top_eV": 0.7, "neighbours_at_the_top_Å": "H 1.83, H 1.95, O 2.29, O 2.33, O 2.42", "next_site_eV": 0.56, "neighbours_there_Å": "H 1.76, H 1.93, O 2.08, O 2.15", "guest_moves_Å": 1.4, "film's_largest_move_Å": 0.6}], "film's_bonds_changed_at_the_end": "none", "lasting_change_in_the_film_eV": 0.0}}, "cell 4": {"search": "195 pulls and 4 bands met 122 sites and 16 converged saddles, in 9,048 force calls, of which the last 3,835 gained little or nothing.", "barrier_eV": {"r²SCAN": 0.92, "r²SCAN+rVV10": 0.98, "PBEsol": 0.6, "HSE06": 0.88, "DD-PBE0": 0.98}, "r²SCAN": {"lowest_site": {"film's_bonds_changed": "none", "neighbours_Å": "O 1.95, O 2.03, O 2.37", "guest's_Bader_charge_e": 0.82, "cell's_moment_μB": 3.0, "guest's_Hirshfeld_moment_μB": 2.93, "highest_filled_level": {"over_the_film's_valence_edge_eV": 2.42, "share_on_the_guest": 0.83}, "lowest_empty_level": {"over_the_film's_valence_edge_eV": 4.39, "share_on_the_guest": 0.8}, "film's_strain_energy_eV": 0.63, "atoms_within_3.6_Å_of_the_guest_xyz": "O 0.65 -1.34 -1.26; O -0.87 1.34 1.26; O 1.14 2.08 0.04; Si 0.20 2.63 1.23; O 2.06 0.77 -2.00; Si 2.04 -0.84 -2.12; Si -0.19 -2.78 -1.61; H -3.16 -0.60 0.35; H -2.40 -1.24 1.81; Si -2.43 1.20 1.87; Si 2.16 2.19 -1.24; O -0.92 -3.19 -0.24; C -3.06 -0.46 1.43"}, "highest_top": {"distance_from_the_lowest_site_Å": 8.2, "film's_bonds_changed_since_then": "none", "neighbours_Å": "H 1.82, H 1.86, H 1.93, O 2.08", "guest's_Bader_charge_e": 0.88, "cell's_moment_μB": 3.0, "guest's_Hirshfeld_moment_μB": 2.85, "highest_filled_level": {"over_the_film's_valence_edge_eV": 1.6, "share_on_the_guest": 0.81}, "lowest_empty_level": {"over_the_film's_valence_edge_eV": 3.64, "share_on_the_guest": 0.81}, "film's_strain_energy_eV": 0.8, "atoms_within_3.6_Å_of_the_guest_xyz": "H -0.37 1.20 1.31; H -1.15 -0.71 -1.28; H -1.18 -0.53 1.44; C -0.56 0.27 1.95; O 1.86 -0.57 -0.73; C -0.46 -0.96 -2.15; Si 1.21 -1.68 -1.77; H -0.37 -0.08 -2.79; H -1.29 0.68 2.65; Si 3.01 0.64 -0.62; Si 0.88 -0.31 3.03; O -0.03 2.58 -1.86; O 2.92 1.13 0.92; O 1.75 -1.49 2.33; H -1.08 -1.70 -2.66; O 1.09 -3.08 -1.00; O 2.48 1.81 -1.60"}, "hops": [{"top_eV": 0.72, "neighbours_at_the_top_Å": "O 1.99, O 2.01", "next_site_eV": 0.54, "neighbours_there_Å": "O 2.06, O 2.11, O 2.20", "guest_moves_Å": 3.3, "film's_largest_move_Å": 1.8}, {"top_eV": 0.74, "neighbours_at_the_top_Å": "O 2.11, O 2.22, O 2.27", "next_site_eV": 0.42, "neighbours_there_Å": "O 2.14, O 2.16, O 2.17", "guest_moves_Å": 2.2, "film's_largest_move_Å": 0.9, "lesser_sites_passed": 1}, {"top_eV": 0.88, "top_is": "the highest point of a pull or a band, as no saddle converged", "neighbours_at_the_top_Å": "H 1.83, H 1.85, O 2.02, O 2.39, O 2.45", "next_site_eV": 0.56, "neighbours_there_Å": "H 1.80, O 2.00, H 2.15, O 2.18", "guest_moves_Å": 4.3, "film's_largest_move_Å": 1.1, "lesser_sites_passed": 1}, {"top_eV": 0.92, "neighbours_at_the_top_Å": "H 1.82, H 1.86, H 1.93, O 2.08", "next_site_eV": 0.29, "neighbours_there_Å": "O 1.98, O 2.03, O 2.30, O 2.32", "guest_moves_Å": 4.1, "film's_largest_move_Å": 2.2, "lesser_sites_passed": 2}, {"top_eV": 0.62, "neighbours_at_the_top_Å": "H 1.85, O 2.19, O 2.20, O 2.43", "next_site_eV": 0.14, "neighbours_there_Å": "O 2.03, O 2.10, O 2.36, O 2.37", "guest_moves_Å": 2.8, "film's_largest_move_Å": 1.1}], "film's_bonds_changed_at_the_end": "none", "lasting_change_in_the_film_eV": 0.0}}}, "doubts": ["Some of these results are doubtful; see the notes after them."], "notes_on_the_results": {"doubts": ["At the lowest site in cell 4, the program questions the state or energy in PBEsol (changed_orbitals)."]}, "run_times": ["further relaxations at one charge, in r²SCAN at the searches' cutoff, in our DFT code, 4 runs (145 atoms): 202 to 236 s each on one H100.", "a stretch of the search for hops, in r²SCAN at the searches' cutoff, in our DFT code, 6 runs (145 atoms): 1,249 to 4,310 s each on one H100.", "single points in r²SCAN, with the search for lower states, in our DFT code, 12 runs (144 to 145 atoms): 146 to 1,435 s each on 8 vCPUs (AMD EPYC 9755).", "single points in r²SCAN, then r²SCAN+rVV10, then PBEsol, with the search for lower states, in our DFT code, 12 runs (145 atoms): 281 to 736 s each on 8 vCPUs (AMD EPYC 9755).", "single points in HSE06, then DD-PBE0, with the search for lower states, in our DFT code, 12 runs (145 atoms): 44 to 80 s each on one H100.", "relaxations of the film with the guest taken out, in r²SCAN at the searches' cutoff, in our DFT code, 4 runs (144 atoms): 235 to 353 s each on 4 vCPUs (AMD EPYC 9755)."]}